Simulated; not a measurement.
{"material": "amorphous Sc₀.₇Zr₀.₃O₁.₆₅ on Si", "family": "amorphous insulators on silicon, germanium and other cubic channels", "design": {"channel": "Si", "host": "Sc", "guest": "Zr", "share": 0.3, "nitrogen": 0}, "what": "one periodic stack of amorphous Sc₀.₇Zr₀.₃O₁.₆₅ and Si(001), with two interfaces", "formula": "Sc30Zr13O87Si88", "method": "A stack is periodic, with two abrupt interfaces on Si(001), and has no native oxide, interlayer, hydrogen or fixed charge. The insulator has just enough extra anions to take the electrons of the faces' cut bonds. The insulator was melted and quenched between the faces by the learned potential PET-MAD, with every mass set to 25 u, under restraints that keep the channel whole, its back bonds free of anions, the anions apart and the film unpolarised. Then r²SCAN relaxed it for up to about eight steps at one k-point, with the channel's inner planes held, and lined up the two sides by the potentials at their atoms. The insulator's edges are medians over 6 cells of the glass alone, which PET-MAD quenched and r²SCAN relaxed. They are from PBE0 with 1/ε∞ of exact exchange, in one snapshot of PET-MAD's zero-point and 300 K vibrations. The channel's edges are HSE06's at r²SCAN's lattice, with the valence edge raised as spin–orbit coupling raises r²SCAN's. The code is our DFT code, but for the channel's lattice and spin–orbit shift and the glass's ε∞, which are VASP's.", "check_against_measurements": {"summary": "This method failed its check, against internal photoemission from one group on 12 channels and photoemission from seven groups on silicon. Between channels, a change in the insulator's conduction edge over the channel's valence edge was 0.68 eV off (root mean square), where 0.5 was allowed and predicting no change gives 0.70. A change of insulator was 0.69 eV off for electrons, against 0.64, and 0.87 for holes, against 0.92. Without silica, both were about twice as far off as predicting no change. Against internal photoemission, the conduction edges of insulators other than silica lay 0.5 eV too low on silicon, on average, and 0.5 eV too high on germanium. Barriers for holes were 0.7 eV too high on average, and Al₂O₃'s and HfO₂'s on silicon 0.9 to 2.3 eV too high. Nine of the alloy channels weren't compared, SiGe among them. The channel's gap, which the barrier for electrons subtracts, is unchecked, as are the density, the permittivity and the bonds.", "properties": {}}, "caveats": ["The potential feels no long-range field, and it sets where the ions near the interface end up, and so the interface's dipole. Melting eight pairs again in r²SCAN moved their mean barriers by up to 0.7 eV, and the standard errors leave that out.", "A stack has a gap if r²SCAN gives it over 0.3 eV at its one k-point. The others are averaged in, and the mean is unsound if they are the majority.", "By our own rule, a cell is partly crystallised if its cations' strongest Bragg peak is over half a perfect crystal's. Glassy ones have 0.15 to 0.4 of it, and some lie between.", "The hybrid's gaps of these glasses can miss those of real films by about 2 eV either way. Silica's is 9.9 eV against a measured 8.9 (Afanas'ev and Stesmans, 2000)."], "against_photoemission": "This very pair wasn't compared. In the check's Sc₂O₃ on Si, the insulator's conduction edge over the channel's valence edge is 0.33 eV below one group's measured value, and the barrier for holes is 0.51 eV above what follows from that group's gap of the insulator. This design may miss by another amount.", "this_stack": {"electron_barrier_ev": 0.955, "hole_barrier_ev": 3.753, "r2scan_gap_at_one_k_point_ev": 1.019}, "mean_of_all_stacks": {"electron_barrier_ev": 1.398, "hole_barrier_ev": 3.311, "percent_with_a_gap": 100.0}, "partly_crystallised": false, "strongest_bragg_peak_of_the_cations": 0.313, "mean_atom_of_the_channel_faces": {"bonds_to_insulator_anions": 2.0, "bonds_to_insulator_cations": 0.0, "bonds_along_the_face": 0.0, "share_with_under_four_bonds": 0.0}, "largest_force_left_ev_angstrom": 0.122, "quench_ps": 14.1, "structure_from_learned_potential": {"lattice_angstrom": [[10.88, 0.0, 0.0], [0.0, 10.88, 0.0], [0.0, 0.0, 30.363]], "sites_fractional": [["Si", 0.9572, 0.9694, 0.443], ["Si", 0.2641, 0.2551, 0.4539], ["Si", 0.9747, 0.4841, 0.448], ["Si", 0.2754, 0.7504, 0.4539], ["Si", 0.475, 0.9706, 0.4575], ["Si", 0.7686, 0.2702, 0.4497], ["Si", 0.4698, 0.4683, 0.4469], ["Si", 0.7668, 0.7515, 0.4456], ["Si", 0.1224, 0.367, 0.408], ["Si", 0.3759, 0.1175, 0.4085], ["Si", 0.1233, 0.864, 0.4087], ["Si", 0.3709, 0.6164, 0.4027], ["Si", 0.6211, 0.3683, 0.4048], ["Si", 0.8631, 0.1229, 0.4012], ["Si", 0.6173, 0.869, 0.4076], ["Si", 0.8754, 0.6197, 0.3988], ["Si", 0.9985, 0.2469, 0.3595], ["Si", 0.2468, 0.9963, 0.3619], ["Si", 0.0031, 0.7486, 0.3582], ["Si", 0.2418, 0.4943, 0.3595], ["Si", 0.4966, 0.243, 0.3601], ["Si", 0.7383, 0.9948, 0.3588], ["Si", 0.4977, 0.7466, 0.3595], ["Si", 0.7431, 0.4957, 0.358], ["Si", 0.125, 0.125, 0.3135], ["Si", 0.375, 0.375, 0.3135], ["Si", 0.125, 0.625, 0.3135], ["Si", 0.375, 0.875, 0.3135], ["Si", 0.625, 0.125, 0.3135], ["Si", 0.875, 0.375, 0.3135], ["Si", 0.625, 0.625, 0.3135], ["Si", 0.875, 0.875, 0.3135], ["Si", 0.0, 0.0, 0.2687], ["Si", 0.25, 0.25, 0.2687], ["Si", 0.0, 0.5, 0.2687], ["Si", 0.25, 0.75, 0.2687], ["Si", 0.5, 0.0, 0.2687], ["Si", 0.75, 0.25, 0.2687], ["Si", 0.5, 0.5, 0.2687], ["Si", 0.75, 0.75, 0.2687], ["Si", 0.125, 0.375, 0.2239], ["Si", 0.375, 0.125, 0.2239], ["Si", 0.125, 0.875, 0.2239], ["Si", 0.375, 0.625, 0.2239], ["Si", 0.625, 0.375, 0.2239], ["Si", 0.875, 0.125, 0.2239], ["Si", 0.625, 0.875, 0.2239], ["Si", 0.875, 0.625, 0.2239], ["Si", 0.0, 0.25, 0.1792], ["Si", 0.25, 0.0, 0.1792], ["Si", 0.0, 0.75, 0.1792], ["Si", 0.25, 0.5, 0.1792], ["Si", 0.5, 0.25, 0.1792], ["Si", 0.75, 0.0, 0.1792], ["Si", 0.5, 0.75, 0.1792], ["Si", 0.75, 0.5, 0.1792], ["Si", 0.125, 0.125, 0.1344], ["Si", 0.375, 0.375, 0.1344], ["Si", 0.125, 0.625, 0.1344], ["Si", 0.375, 0.875, 0.1344], ["Si", 0.625, 0.125, 0.1344], ["Si", 0.875, 0.375, 0.1344], ["Si", 0.625, 0.625, 0.1344], ["Si", 0.875, 0.875, 0.1344], ["Si", 0.9941, 0.0078, 0.0891], ["Si", 0.2488, 0.2513, 0.0892], ["Si", 0.0004, 0.5005, 0.0879], ["Si", 0.2489, 0.7545, 0.0901], ["Si", 0.5008, 0.9993, 0.0864], ["Si", 0.7527, 0.2479, 0.0873], ["Si", 0.5023, 0.4997, 0.0913], ["Si", 0.7505, 0.7512, 0.0873], ["Si", 0.1321, 0.3827, 0.0424], ["Si", 0.3694, 0.1253, 0.0431], ["Si", 0.1211, 0.8811, 0.0476], ["Si", 0.3873, 0.6372, 0.0487], ["Si", 0.6224, 0.3732, 0.0457], ["Si", 0.8809, 0.1343, 0.0376], ["Si", 0.6299, 0.8785, 0.0387], ["Si", 0.8791, 0.6257, 0.042], ["Si", 0.0376, 0.2438, 0.9925], ["Si", 0.2237, 0.0155, 0.9997], ["Si", 0.9922, 0.7727, 0.9993], ["Si", 0.2823, 0.503, 0.0045], ["Si", 0.4709, 0.2757, 0.001], ["Si", 0.781, 0.9792, 0.9935], ["Si", 0.5264, 0.7239, 0.9961], ["Si", 0.7319, 0.5124, 0.0015], ["O", 0.547, 0.51, 0.7963], ["O", 0.6342, 0.9774, 0.8516], ["O", 0.2585, 0.7756, 0.788], ["Sc", 0.009, 0.3842, 0.5978], ["Zr", 0.082, 0.1012, 0.5357], ["Sc", 0.5938, 0.2893, 0.6834], ["Sc", 0.8312, 0.3421, 0.9094], ["O", 0.391, 0.6414, 0.5885], ["O", 0.9055, 0.0107, 0.596], ["O", 0.3471, 0.8913, 0.5937], ["Zr", 0.3826, 0.6556, 0.8077], ["Sc", 0.5109, 0.2917, 0.8957], ["O", 0.6471, 0.0971, 0.6819], ["Sc", 0.1564, 0.3134, 0.8922], ["O", 0.3965, 0.3277, 0.6569], ["O", 0.6872, 0.2356, 0.8905], ["O", 0.4481, 0.4066, 0.5776], ["Sc", 0.8399, 0.5754, 0.5268], ["Sc", 0.0139, 0.1078, 0.6408], ["O", 0.1637, 0.146, 0.5971], ["O", 0.8232, 0.4377, 0.5735], ["O", 0.7824, 0.569, 0.7036], ["O", 0.1154, 0.451, 0.7149], ["O", 0.5303, 0.207, 0.7452], ["O", 0.2979, 0.6823, 0.6748], ["Sc", 0.2338, 0.3208, 0.6913], ["O", 0.5001, 0.6748, 0.8591], ["O", 0.049, 0.6434, 0.798], ["O", 0.8886, 0.9606, 0.8451], ["O", 0.3832, 0.3972, 0.9887], ["O", 0.5151, 0.0113, 0.5062], ["O", 0.9268, 0.196, 0.8727], ["Sc", 0.7713, 0.0737, 0.8831], ["O", 0.093, 0.9246, 0.645], ["Sc", 0.1317, 0.5987, 0.6609], ["Sc", 0.7777, 0.2488, 0.5572], ["O", 0.1307, 0.1266, 0.9823], ["O", 0.2769, 0.6531, 0.8736], ["O", 0.8522, 0.8177, 0.6508], ["Zr", 0.3589, 0.5251, 0.5359], ["O", 0.9471, 0.5172, 0.6448], ["O", 0.1035, 0.9094, 0.5512], ["Sc", 0.7645, 0.8603, 0.8115], ["Sc", 0.1375, 0.115, 0.7487], ["O", 0.2592, 0.9289, 0.9581], ["Sc", 0.0863, 0.8354, 0.7987], ["O", 0.2053, 0.1438, 0.8821], ["O", 0.6475, 0.4322, 0.6385], ["O", 0.1369, 0.9223, 0.7356], ["Sc", 0.2715, 0.0178, 0.6347], ["Zr", 0.7741, 0.5796, 0.6333], ["Sc", 0.9189, 0.4006, 0.7002], ["O", 0.5775, 0.6527, 0.6613], ["O", 0.1818, 0.4074, 0.6321], ["O", 0.179, 0.1445, 0.6832], ["O", 0.6281, 0.6151, 0.9865], ["O", 0.726, 0.6662, 0.7834], ["O", 0.8418, 0.686, 0.5796], ["O", 0.7543, 0.1916, 0.7995], ["O", 0.9645, 0.2369, 0.5566], ["Zr", 0.9699, 0.8307, 0.5974], ["Zr", 0.793, 0.1308, 0.7347], ["O", 0.7624, 0.3001, 0.7111], ["O", 0.9256, 0.4502, 0.767], ["Sc", 0.5161, 0.0211, 0.7236], ["O", 0.5037, 0.2182, 0.954], ["O", 0.2222, 0.4078, 0.5485], ["O", 0.7856, 0.4426, 0.9593], ["Zr", 0.6714, 0.5717, 0.8455], ["O", 0.3922, 0.928, 0.6838], ["Sc", 0.9836, 0.8684, 0.6995], ["O", 0.4735, 0.744, 0.9451], ["Zr", 0.6027, 0.5976, 0.7325], ["Zr", 0.3271, 0.0464, 0.8392], ["Sc", 0.4297, 0.3513, 0.773], ["O", 0.8645, 0.8606, 0.4601], ["O", 0.08, 0.3664, 0.8341], ["O", 0.8842, 0.8714, 0.9872], ["O", 0.5931, 0.8962, 0.6141], ["O", 0.9968, 0.5534, 0.4949], ["O", 0.9837, 0.0499, 0.4864], ["Sc", 0.0456, 0.0481, 0.8637], ["Zr", 0.3052, 0.2941, 0.5939], ["O", 0.6752, 0.9861, 0.7607], ["Zr", 0.1163, 0.4792, 0.7833], ["O", 0.1168, 0.8711, 0.8699], ["O", 0.2639, 0.2686, 0.7558], ["O", 0.2663, 0.5831, 0.9589], ["O", 0.1533, 0.0321, 0.8093], ["Sc", 0.8979, 0.306, 0.8125], ["O", 0.362, 0.3693, 0.4672], ["O", 0.0675, 0.7429, 0.9543], ["O", 0.5, 0.5356, 0.4934], ["O", 0.4256, 0.0104, 0.7835], ["O", 0.7206, 0.2272, 0.4974], ["O", 0.9598, 0.2809, 0.6495], ["O", 0.304, 0.4974, 0.7903], ["O", 0.0186, 0.3097, 0.9438], ["Sc", 0.2928, 0.807, 0.7226], ["O", 0.3269, 0.3905, 0.8957], ["O", 0.0338, 0.6906, 0.7059], ["O", 0.7168, 0.7454, 0.8652], ["O", 0.3992, 0.13, 0.6024], ["O", 0.4476, 0.2058, 0.8379], ["O", 0.5634, 0.4715, 0.8932], ["O", 0.2608, 0.6835, 0.5035], ["Sc", 0.5532, 0.8338, 0.8885], ["O", 0.1092, 0.6969, 0.6013], ["Zr", 0.2103, 0.7923, 0.9168], ["Sc", 0.4542, 0.7835, 0.6342], ["Sc", 0.5238, 0.0266, 0.5715], ["O", 0.2133, 0.1852, 0.4985], ["O", 0.8939, 0.0389, 0.6887], ["Sc", 0.5887, 0.1126, 0.8068], ["Zr", 0.3972, 0.5566, 0.9102], ["O", 0.8659, 0.3832, 0.462], ["O", 0.6771, 0.1235, 0.5892], ["O", 0.9709, 0.1942, 0.7576], ["O", 0.5083, 0.4448, 0.7159], ["O", 0.8106, 0.444, 0.8539], ["O", 0.3666, 0.8661, 0.465], ["O", 0.3845, 0.9089, 0.8752], ["Sc", 0.8997, 0.6446, 0.7542], ["Sc", 0.4745, 0.4994, 0.6367], ["O", 0.9108, 0.8334, 0.7658], ["Sc", 0.7434, 0.9913, 0.6343], ["Sc", 0.232, 0.78, 0.5621], ["O", 0.7431, 0.0157, 0.9437], ["O", 0.7319, 0.6706, 0.4881], ["O", 0.467, 0.7193, 0.75]]}, "structure_after_r2scan": {"lattice_angstrom": [[10.88, 0.0, 0.0], [0.0, 10.88, 0.0], [0.0, 0.0, 30.363]], "sites_fractional": [["Si", 0.963, 0.9732, 0.4449], ["Si", 0.2704, 0.2571, 0.4506], ["Si", 0.9775, 0.4852, 0.4467], ["Si", 0.2822, 0.7545, 0.4543], ["Si", 0.4795, 0.976, 0.4561], ["Si", 0.7737, 0.2697, 0.4465], ["Si", 0.4769, 0.4675, 0.4449], ["Si", 0.772, 0.7546, 0.4462], ["Si", 0.1258, 0.3697, 0.4075], ["Si", 0.3789, 0.1173, 0.4067], ["Si", 0.1265, 0.8651, 0.4101], ["Si", 0.3749, 0.6183, 0.4032], ["Si", 0.6264, 0.3689, 0.403], ["Si", 0.8702, 0.1219, 0.4007], ["Si", 0.6213, 0.8706, 0.4084], ["Si", 0.8772, 0.622, 0.399], ["Si", 0.0013, 0.2491, 0.359], ["Si", 0.2477, 0.9955, 0.3615], ["Si", 0.005, 0.7508, 0.3585], ["Si", 0.2447, 0.4968, 0.3593], ["Si", 0.4983, 0.2444, 0.3591], ["Si", 0.7413, 0.9956, 0.3589], ["Si", 0.5003, 0.7491, 0.3596], ["Si", 0.7464, 0.4982, 0.3574], ["Si", 0.125, 0.125, 0.3135], ["Si", 0.375, 0.375, 0.3135], ["Si", 0.125, 0.625, 0.3135], ["Si", 0.375, 0.875, 0.3135], ["Si", 0.625, 0.125, 0.3135], ["Si", 0.875, 0.375, 0.3135], ["Si", 0.625, 0.625, 0.3135], ["Si", 0.875, 0.875, 0.3135], ["Si", 0.0, 0.0, 0.2687], ["Si", 0.25, 0.25, 0.2687], ["Si", 0.0, 0.5, 0.2687], ["Si", 0.25, 0.75, 0.2687], ["Si", 0.5, 0.0, 0.2687], ["Si", 0.75, 0.25, 0.2687], ["Si", 0.5, 0.5, 0.2687], ["Si", 0.75, 0.75, 0.2687], ["Si", 0.125, 0.375, 0.2239], ["Si", 0.375, 0.125, 0.2239], ["Si", 0.125, 0.875, 0.2239], ["Si", 0.375, 0.625, 0.2239], ["Si", 0.625, 0.375, 0.2239], ["Si", 0.875, 0.125, 0.2239], ["Si", 0.625, 0.875, 0.2239], ["Si", 0.875, 0.625, 0.2239], ["Si", 0.0, 0.25, 0.1792], ["Si", 0.25, 0.0, 0.1792], ["Si", 0.0, 0.75, 0.1792], ["Si", 0.25, 0.5, 0.1792], ["Si", 0.5, 0.25, 0.1792], ["Si", 0.75, 0.0, 0.1792], ["Si", 0.5, 0.75, 0.1792], ["Si", 0.75, 0.5, 0.1792], ["Si", 0.125, 0.125, 0.1344], ["Si", 0.375, 0.375, 0.1344], ["Si", 0.125, 0.625, 0.1344], ["Si", 0.375, 0.875, 0.1344], ["Si", 0.625, 0.125, 0.1344], ["Si", 0.875, 0.375, 0.1344], ["Si", 0.625, 0.625, 0.1344], ["Si", 0.875, 0.875, 0.1344], ["Si", 0.9914, 0.0087, 0.088], ["Si", 0.249, 0.2515, 0.0895], ["Si", 0.0001, 0.501, 0.0879], ["Si", 0.2482, 0.7547, 0.0905], ["Si", 0.5006, 0.9997, 0.087], ["Si", 0.7531, 0.2467, 0.0868], ["Si", 0.5022, 0.4997, 0.0916], ["Si", 0.7514, 0.7503, 0.0882], ["Si", 0.1321, 0.3824, 0.0424], ["Si", 0.3702, 0.1257, 0.0436], ["Si", 0.1205, 0.881, 0.0479], ["Si", 0.3843, 0.6351, 0.0492], ["Si", 0.6241, 0.3749, 0.0462], ["Si", 0.8744, 0.1315, 0.0336], ["Si", 0.6283, 0.8746, 0.0403], ["Si", 0.8785, 0.6277, 0.0421], ["Si", 0.0414, 0.2419, 0.9932], ["Si", 0.2248, 0.0152, 0.0012], ["Si", 0.9915, 0.7744, 0.9997], ["Si", 0.2838, 0.5009, 0.004], ["Si", 0.4739, 0.2764, 0.0029], ["Si", 0.7707, 0.9661, 0.991], ["Si", 0.5257, 0.7215, 0.9986], ["Si", 0.7322, 0.5144, 0.0022], ["O", 0.5676, 0.5204, 0.7982], ["O", 0.6605, 0.9801, 0.85], ["O", 0.2855, 0.7999, 0.7935], ["Sc", 0.0067, 0.3908, 0.6001], ["Zr", 0.0993, 0.1049, 0.5353], ["Sc", 0.6147, 0.3091, 0.685], ["Sc", 0.8509, 0.3452, 0.9128], ["O", 0.408, 0.6625, 0.5905], ["O", 0.9129, 0.012, 0.5983], ["O", 0.362, 0.9085, 0.5944], ["Zr", 0.4017, 0.6734, 0.814], ["Sc", 0.5304, 0.2914, 0.8995], ["O", 0.6589, 0.1193, 0.6817], ["Sc", 0.1804, 0.3193, 0.8945], ["O", 0.4021, 0.3484, 0.6607], ["O", 0.7088, 0.233, 0.8977], ["O", 0.4681, 0.4283, 0.5834], ["Sc", 0.8466, 0.5777, 0.5273], ["Sc", 0.0253, 0.1147, 0.6403], ["O", 0.1805, 0.1518, 0.5982], ["O", 0.8405, 0.4258, 0.5666], ["O", 0.8019, 0.5882, 0.7093], ["O", 0.1252, 0.4657, 0.7133], ["O", 0.5413, 0.2287, 0.7464], ["O", 0.3147, 0.6929, 0.6785], ["Sc", 0.2332, 0.3299, 0.6895], ["O", 0.5254, 0.6807, 0.8646], ["O", 0.0836, 0.6465, 0.7969], ["O", 0.9104, 0.9589, 0.8515], ["O", 0.386, 0.3962, 0.9879], ["O", 0.5174, 0.0196, 0.5054], ["O", 0.9423, 0.1945, 0.8746], ["Sc", 0.7874, 0.0714, 0.8866], ["O", 0.1026, 0.9345, 0.6466], ["Sc", 0.1471, 0.6101, 0.6623], ["Sc", 0.795, 0.2471, 0.5519], ["O", 0.1309, 0.1226, 0.9813], ["O", 0.2996, 0.6573, 0.8755], ["O", 0.8644, 0.809, 0.6535], ["Zr", 0.3853, 0.5401, 0.5376], ["O", 0.9508, 0.5286, 0.6449], ["O", 0.1167, 0.915, 0.5527], ["Sc", 0.7874, 0.8616, 0.8172], ["Sc", 0.1561, 0.1216, 0.7522], ["O", 0.2664, 0.9294, 0.9595], ["Sc", 0.1092, 0.8426, 0.8032], ["O", 0.2258, 0.1487, 0.8846], ["O", 0.6664, 0.4581, 0.6431], ["O", 0.1559, 0.9292, 0.7378], ["Sc", 0.2863, 0.0334, 0.6359], ["Zr", 0.7877, 0.6259, 0.6413], ["Sc", 0.9286, 0.4188, 0.7011], ["O", 0.5972, 0.6786, 0.6661], ["O", 0.1883, 0.4189, 0.6292], ["O", 0.1935, 0.1487, 0.6858], ["O", 0.6241, 0.6116, 0.9848], ["O", 0.7501, 0.6748, 0.7889], ["O", 0.8591, 0.6928, 0.5803], ["O", 0.7688, 0.2022, 0.8011], ["O", 0.9813, 0.2315, 0.5619], ["Zr", 0.9833, 0.8362, 0.5982], ["Zr", 0.8099, 0.1414, 0.736], ["O", 0.7786, 0.3136, 0.7142], ["O", 0.9476, 0.4544, 0.7696], ["Sc", 0.5283, 0.0432, 0.7238], ["O", 0.5127, 0.2163, 0.9567], ["O", 0.2581, 0.4131, 0.5448], ["O", 0.794, 0.4481, 0.9603], ["Zr", 0.6916, 0.5775, 0.8499], ["O", 0.4089, 0.94, 0.685], ["Sc", 0.0008, 0.8782, 0.7022], ["O", 0.471, 0.7485, 0.9479], ["Zr", 0.6231, 0.6168, 0.7382], ["Zr", 0.3464, 0.0466, 0.8424], ["Sc", 0.4461, 0.3798, 0.7692], ["O", 0.8689, 0.8644, 0.4609], ["O", 0.1022, 0.3672, 0.836], ["O", 0.887, 0.8727, 0.9828], ["O", 0.6068, 0.9092, 0.614], ["O", 0.9998, 0.5549, 0.4937], ["O", 0.9878, 0.0536, 0.4891], ["Sc", 0.0675, 0.0502, 0.8695], ["Zr", 0.3239, 0.3123, 0.5949], ["O", 0.6867, 0.0028, 0.7589], ["Zr", 0.1419, 0.473, 0.783], ["O", 0.1434, 0.8733, 0.8738], ["O", 0.2673, 0.299, 0.7564], ["O", 0.271, 0.5807, 0.9575], ["O", 0.1659, 0.0392, 0.8129], ["Sc", 0.9166, 0.3103, 0.8157], ["O", 0.3732, 0.3652, 0.4624], ["O", 0.0718, 0.7382, 0.9559], ["O", 0.514, 0.5306, 0.492], ["O", 0.4346, 0.0284, 0.7821], ["O", 0.7265, 0.2222, 0.494], ["O", 0.9783, 0.2897, 0.6545], ["O", 0.3244, 0.5208, 0.7899], ["O", 0.0326, 0.3131, 0.9446], ["Sc", 0.3171, 0.8196, 0.7265], ["O", 0.3496, 0.3951, 0.8954], ["O", 0.0458, 0.7005, 0.7062], ["O", 0.7404, 0.7496, 0.8704], ["O", 0.4158, 0.1466, 0.6039], ["O", 0.4708, 0.193, 0.8459], ["O", 0.5835, 0.4722, 0.8952], ["O", 0.2751, 0.6911, 0.5054], ["Sc", 0.5835, 0.8475, 0.8969], ["O", 0.1262, 0.708, 0.6035], ["Zr", 0.2226, 0.7829, 0.9231], ["Sc", 0.4685, 0.8007, 0.6357], ["Sc", 0.531, 0.0363, 0.5703], ["O", 0.2215, 0.1882, 0.496], ["O", 0.9023, 0.0439, 0.6888], ["Sc", 0.605, 0.1186, 0.8079], ["Zr", 0.4207, 0.5606, 0.9129], ["O", 0.8713, 0.3812, 0.46], ["O", 0.6884, 0.1321, 0.5875], ["O", 0.9875, 0.1933, 0.7601], ["O", 0.5262, 0.4679, 0.7165], ["O", 0.8288, 0.4451, 0.8564], ["O", 0.3711, 0.8721, 0.4649], ["O", 0.421, 0.9149, 0.8756], ["Sc", 0.9266, 0.6519, 0.759], ["Sc", 0.4923, 0.5189, 0.6424], ["O", 0.9335, 0.8403, 0.7702], ["Sc", 0.7496, 0.0111, 0.6337], ["Sc", 0.2495, 0.7895, 0.5637], ["O", 0.713, 0.9768, 0.9403], ["O", 0.7382, 0.6757, 0.4896], ["O", 0.4886, 0.7369, 0.7547]]}, "definitions": "The barrier for holes is the channel's valence edge less the insulator's, and that for electrons is the insulator's conduction edge less the channel's. By our own rule, the glass's valence edge passes over one filled level for every 20 anions, which in oxides usually puts it 0.2 to 0.7 eV under the highest, and with nitrogen can put it further. Its conduction edge passes over up to as many empty levels that are spread over fewer than ten atoms.", "run_times": ["r²SCAN and HSE06 on the channel's crystal in our DFT code (8 atoms): 26 s on 16 vCPUs (Intel Xeon).", "melt, quench and vibrations of the glass with PET-MAD, 6 runs (106 atoms): 1,448 to 1,593 s each on 4 vCPUs (AMD EPYC, Intel Xeon).", "r²SCAN relaxation of the glass in our DFT code, 6 runs (106 atoms): 140 to 406 s each on 16 vCPUs (AMD EPYC, Intel Xeon).", "levels of the glass in our DFT code, once with HSE06 and twice with dielectric-dependent PBE0, 6 runs (106 atoms): 230 to 471 s each on 16 vCPUs (AMD EPYC, Intel Xeon).", "melt and quench of the insulator on the channel with PET-MAD, 10 runs (218 atoms): 555 to 1,508 s each on 16 vCPUs (AMD EPYC, Intel Xeon).", "r²SCAN relaxation of the stack in our DFT code, 10 runs (218 atoms): 106 to 323 s each on 16 vCPUs (AMD EPYC, Intel Xeon)."]}